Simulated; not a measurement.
{"formula": "Co3Mn3Nb2O16", "space_group": "P1", "property": "refractive index and optical absorption", "method": {"name": "r²SCAN+U by independent particles, moved to HSE06's gap, without excitons, local fields, phonons or spin–orbit coupling", "program": "dft", "known_error": "We have no test on magnets, and in our tests on 54 other crystals with direct gaps over 1.2 eV, it missed the refractive index measured below the gap by 3% on average."}, "notes": ["In a magnet one shift for all transitions is crude, and those within an ion's own shell, which colour many such crystals, are missing.", "The onsets share the error of HSE06's gap. In our tests on 44 magnetic insulators of 3d metals, HSE06 missed the measured gap, mostly an edge of absorption, by 0.7 eV on average, and was usually too wide.", "Coordinates of k are in the reciprocal axes of the conventional cell.", "The remaining notes are on the crystal's structure and ground state.", "In our tests on oxides, the gap in r²SCAN with a U missed measured ones by 0.5 eV on average, and was about as often too wide as too narrow.", "r²SCAN+U can choose the wrong magnetic order, or give one to a crystal that really has none.", "With a U, an order of the d orbitals can distort a crystal far more than it really does."], "caution": "The crystal's structure or ground state is in some doubt; see the notes after the results.", "values": {"refractive_index_at_long_wavelengths": 2.5, "electronic_permittivity": 6.24, "refractive_index_at_589_nm": 2.69, "refractive_index_at_589_nm_by_polarisation": {"nearly perpendicular to the ab plane": 2.59, "at 8° from b": 2.69, "nearly perpendicular to the bc plane": 2.77}, "birefringence_at_long_wavelengths": 0.147, "birefringence_at_589_nm": 0.185, "abbe_number": null, "onset_of_direct_absorption_at_1_per_μm_eV": 2.67, "onset_above_band_gap_eV": 0.11, "onset_of_direct_absorption_at_10_per_μm_eV": 3.17, "direct_absorption_at_589_nm_per_μm": 0, "efficiency_of_an_ideal_solar_cell_0.5_μm_thick_by_direct_absorption_percent": 8.7}, "structure": {"cell": {"a": 5.658, "b": 5.675, "c": 9.158, "alpha": 89.05, "beta": 89.3, "gamma": 60.11}, "sites": [["Co", "1a", 0, 0, 0], ["Co", "1a", 0.1606, 0.668, 0.4981], ["Co", "1a", 0.6552, 0.1737, 0.4995], ["Mn", "1a", 0, 0.4955, 0.9966], ["Mn", "1a", 0.4936, 0, 0.9957], ["Mn", "1a", 0.6556, 0.6681, 0.4964], ["Nb", "1a", 0.1541, 0.1592, 0.715], ["Nb", "1a", 0.4972, 0.4863, 0.2168], ["O", "1a", 0.1615, 0.6651, 0.1125], ["O", "1a", 0.1654, 0.1656, 0.1037], ["O", "1a", 0.314, 0.3162, 0.8792], ["O", "1a", 0.3152, 0.8708, 0.8795], ["O", "1a", 0.3384, 0.3599, 0.3827], ["O", "1a", 0.3399, 0.8027, 0.3809], ["O", "1a", 0.4847, 0.5042, 0.6019], ["O", "1a", 0.4929, 0.9994, 0.6123], ["O", "1a", 0.6633, 0.6675, 0.1131], ["O", "1a", 0.665, 0.1574, 0.1136], ["O", "1a", 0.7882, 0.3608, 0.3797], ["O", "1a", 0.8284, 0.838, 0.4001], ["O", "1a", 0.8318, 0.8336, 0.8982], ["O", "1a", 0.8669, 0.3193, 0.8805], ["O", "1a", 0.9883, 0.9972, 0.6116], ["O", "1a", 0.9888, 0.5055, 0.6119]], "relaxed_in": "r²SCAN+U (U = 2.3 eV on Co and 1.7 eV on Mn)", "starting_structure": "a calculated one from the Materials Project"}, "ground_state": {"method": "r²SCAN+U", "program": "dft", "energy_above_hull_meV_per_atom": 95, "magnetic_order": "ferromagnetic", "kind_of_order_is_decided_in_this_method": false}, "notes_on_the_results": {"notes": ["Every transition is moved up by 1.11 eV, which makes the least direct gap 2.67 eV, as in HSE06. The band gap in HSE06 is 2.57 eV, and without a phonon or the flip of a spin nothing is absorbed between the two.", "The transition across r²SCAN+U's least direct gap, at a point near k = (0.54, 0.4, −0.04), is weak: its Kane energy 2|p|²/m is 0.07 eV, as a mean over polarisations. The first transition at that point whose mean Kane energy is 1 eV or more lies 2.16 eV higher.", "The polarisations' onsets lie close together: their spread, from where one reaches 1 per μm to where all do, is 0.04 eV.", "Up to 10 eV, the mean ε₂, smoothed by 0.1 eV, has a peak of 8.0 at 5.8 eV.", "The mean index rises by 0.2149 from 656 to 486 nm, for an Abbe number of 7.9, which doesn't count, since the crystal absorbs at or near those wavelengths.", "Sunlight (AM1.5G) offers 5.4 mA/cm² above the band gap of 2.57 eV, of which a film 500 nm thick on a mirror, with no reflection at its front, absorbs 4.2 by direct transitions. With only the radiative loss of a perfect absorber with that gap, a film's efficiency would be 8.7%.", "The remaining notes are on the crystal's structure and ground state.", "The crystal's relaxation began in space group Cm with 24 atoms in the primitive cell, and didn't keep that symmetry.", "The magnetic order is undecided, since the lowest states are too close to rank with confidence."]}, "run_times": {"this_property": ["HSE06 single point with band energies (24 atoms, 32 k-points, bands at 7 k-points, spin-polarised): 2.6 min on 16 vCPUs (AMD EPYC).", "r²SCAN+U single point with independent-particle optics (24 atoms, 168 k-points, 215 bands, k·p interpolation between the k-points, spin-polarised): 4.6 min on 16 vCPUs (AMD EPYC).", "r²SCAN+U single point with independent-particle optics (24 atoms, 168 k-points, 1 k-point for the optics, 73 empty bands, spin-polarised): 8.0 min on 16 vCPUs (AMD EPYC).", "Together these used 4.1 vCPU-hours."]}}